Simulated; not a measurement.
{"formula": "RhAgZn4", "space_group": "C2/m", "property": "electric field gradients and quadrupole couplings", "method": {"name": "r²SCAN", "program": "dft", "known_error": "In our tests on 74 crystals, 83 quadrupole couplings of various elements lay typically 10% from the measured ones, and within 25% four times in five, though small ones can be far off."}, "notes": ["The gradients are for atoms at rest. Vzz is the tensor's principal value of largest size. A coupling is the size of eQVzz/h, for the isotope's tabulated quadrupole moment Q (Stone, IAEA, INDC(NDS)-0833, 2021). A site's number counts its element's sites in the structure's order."], "caution": "Some of these results are doubtful; see the notes after them.", "structure": {"cell": {"a": 9.327, "b": 2.92, "c": 6.735, "beta": 111.1}, "sites": [["Rh", "2a", 0, 0, 0], ["Ag", "2c", 0, 0, 0.5], ["Zn", "4i", 0.3316, 0, 0.6811], ["Zn", "4i", 0.3352, 0, 0.1542]], "relaxed_in": "r²SCAN", "starting_structure": "a calculated one from the Alexandria database"}, "values": {"sites": {"Rh": {"Vzz_1e21_V_per_m2": 3.43, "asymmetry": 0.27}, "Ag": {"Vzz_1e21_V_per_m2": -1.57, "asymmetry": 0.44}, "Zn1": {"Vzz_1e21_V_per_m2": 2.43, "asymmetry": 0.97, "Vzz_axis": "at 84° to its shortest bond (to Rh)", "isotope": "67Zn", "quadrupole_coupling_size_MHz": 7.16, "highest_NQR_line_MHz": 1.9}, "Zn2": {"Vzz_1e21_V_per_m2": -3.16, "asymmetry": 0.53, "Vzz_axis": "at 79° to its shortest bond (to Zn)", "isotope": "67Zn", "quadrupole_coupling_size_MHz": 9.31, "highest_NQR_line_MHz": 2.66}}}, "ground_state": {"method": "r²SCAN", "program": "dft", "energy_above_hull_meV_per_atom": 82, "magnetic_order": "none"}, "notes_on_the_results": {"notes": ["At Rh and Ag, a coarser mesh of k-points may change the gradient by up to a quarter, or by 0.04 × 10²¹ V/m² where it is small.", "Where the asymmetry is near 1, Vzz's sign and axis say little."]}, "run_times": {"this_property": ["r²SCAN single point with electric field gradients, 2 runs (6 atoms): 21 s (4,860 k-points) and 27 s (2,304 k-points) on 16 vCPUs."]}}